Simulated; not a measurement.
{"film": "amorphous In–Ga oxide (In:Ga = 2:1)", "defect": "one Cl in place of an O", "series": "Cl atoms in place of O in amorphous In–Ga oxide (In:Ga = 2:1), from site to site", "method": "Plane-wave PAW DFT in our DFT code, at the one k-point (¼, ¼, ¼) and at the film's own fixed lattice. r²SCAN found the structures, with the middle of a smooth cutoff at 330 eV in the searches and then at 540 eV. HSE06, DD-PBE0 and HISS are single points at those structures, at 510 eV. DD-PBE0 has 1/ε∞ = 0.259 of exact exchange, by the film's calculated ε∞, and HISS is a double range-separated hybrid. An even number of electrons was relaxed without spin, and then tested for a lower magnetic state in r²SCAN, but not in the hybrids. \"HSE06, relaxed\" is no single point, but has each structure converged again in HSE06. At each charge DFT relaxed starting structures about the site. Where a first round of those gave a form of the wanted sort, with an even number of electrons, a learned potential proposed more. The lowest form of that sort was taken, which needn't be the lowest in the cell. Where hops were searched, it then settled, step by step, into any lower minimum that it reaches with its charge kept, either over less than 0.2 eV or, if that minimum is no hop away, by a way no higher than its lowest hop. The film wasn't annealed about it. At +1 it's the ion Cl⁻ at the chosen O's site, or within 2.5 Å of it. At −1, r²SCAN searched for a form that traps two further electrons on metals, of which one lies within 4.2 Å of that site or of the ion. Where there is none, or the level (+1/−1) lies over the conduction edge, it's a shallow donor as far as this search shows, and any such trap is at most metastable. Its starts had the ion at or beside its site, so that form and level are for an ion that has had no time to diffuse away. Parting into a neutral vacancy and a distant ion is often lower, and is estimated apart, where both were calculated. That adds the vacancy's formation energy to that of the added ion that is its cell's lowest in r²SCAN, with no interaction or barrier. Charge 0 wasn't searched, since all three traps of one electron that we tested gave it to the band in a larger cell. A formation energy has the Fermi level at the same method's conduction edge, counts Cl from ½Cl₂ and O from ½O₂ at rest, and has Kumagai and Oba's correction for a charge's images. A level (q/q′) is the Fermi level at which those charges' lowest forms tie. Unless they say otherwise, levels are counted from the same method's conduction edge in the perfect cell, with its atoms at rest, so a positive one is in the band. The valence edge is that cell's highest filled level, and a level under it means that the holes would rather be in the band. Two charges' forms may lie at different places, and what is calculated from both then includes the energy of that move. The edges are from a 2×2×2 mesh through Γ. Electrons that spread over more than a quarter of the atoms are the band's, and give no value. Atoms' charges and spins, lengths and harmonic wavenumbers are r²SCAN's, the last with all but the defect's own atoms held. A free energy adds the ideal gases, those atoms' modes and an O₂'s spin states, less the chosen O's three modes for each O of the film that those atoms include or replace, and no other change in the film's vibrations or edges. To see whether the glass itself had relaxed, each of r²SCAN's forms was undone and relaxed, which can miss a gain. A form one hop away wasn't, and may include one. It's the end of a hop that was recorded, and others may end lower. In, Ga and Zn count as bonded to O, F or N within 2.65, 2.35 and 2.5 Å, and to Cl within 0.35 more. Two anions are bonded within 2.1 Å, or 2.3 with Cl. A metal's count of O leaves out an added O₂. Its bond to O is broken or made if it passes that length by 0.15 Å on both sides. Coordinates are in Å from the middle of the defect's anions, or from the O that has most of a lone hole, as are a form's distances to the chosen site and to other forms. The film's change leaves out any atom that is added or taken out, with its bonds.", "film's_making": "The film is modelled by 8 cubic, periodic and stoichiometric cells of 180 atoms, with no surface and no hydrogen of their own. A learned potential cooled each from a melt, at 10 K/ps from 1,900 to 700 K, at no pressure. r²SCAN relaxed the cells to zero pressure, though a cube keeps a shear stress of about 1 GPa, and aged them: it put a vacancy (neutral, and +2) or a proton at each O, or a hydride beside each metal atom, relaxed, undid that and relaxed again, and kept any form that was over 0.04 eV lower with no O–O or metal–metal bond. A wider search can still find lower ones. A sputtered or ALD film isn't made so, and its structure may differ.", "known_errors": "At 30 sites of ten such defects in three compositions, r²SCAN's search was repeated with up to twice the starts and other random shakes. Of their 55 forms, 51 kept their energy within 0.05 eV. The other four differed by 0.3 to 0.5 eV (20 to 35% of r²SCAN's mean gap), two each way, so a search can miss a lower form. The two that fell were among the five traps beside F or Cl, so the level (+1/−1) may well be too high, there by 0.15 eV. In cells four times as large, relaxed again in r²SCAN at the lower cutoff and with no new search, 55 formation energies moved by 0.13 eV, and 39 levels by 0.12 (root mean squares; both about 9% of that gap). Those of charged added O, of two holes and of two trapped electrons moved by up to 0.5. At the same structures, 16 r²SCAN levels differed in VASP by 0.04 eV, and 47 formation energies by 0.08 (root mean squares; 3 and 6% of that gap). At 15 sites this defect's formation energy at +1 was higher there, by 0.13 eV (9%) on average, for a reason that we haven't traced. From each method's conduction edge, 27 two-electron levels of added O, and of N, F or Cl in an O's place, lay on average 0.60 eV higher in r²SCAN than in the RPA with G₀W₀'s edge, and 0.42 higher in HSE06 (20 and 14% of G₀W₀'s gap). DD-PBE0's and HISS's differed from the RPA's by 2 and 4% of it (root mean squares).", "lab_check": "No energy or level of this defect in an amorphous film was compared with a measurement, so those and their trends with composition are unchecked. In crystals, the enthalpies of making ZnCl₂, GaCl₃ and InCl₃ from their metals' oxides and Cl₂, with O₂ given off, were compared with measured ones, at 298 K and with r²SCAN's harmonic modes. HSE06's were 0.06 eV off for each Cl (a root mean square; 25% of these small enthalpies), within our bar of 0.2 eV, r²SCAN's 28%, DD-PBE0's 24% and HISS's 9%. HSE06's changes between metals were off by 12% of the measured changes, within our bar of 50%. None has dispersion, which would lower these open crystals, so errors may cancel there. HSE06's gap of amorphous InGaZnO₄ is 21% under measured ones, and DD-PBE0's and HISS's are 8 to 9% over.", "cell": {"atoms": "In48 Ga24 O108", "side_Å": 13.21, "film's_density_g/cm³": 6.44}, "site": "cell 7, site 164 (InGa2), an O that was chosen at random, apart from its cell's others", "that_O_in_the_perfect_film": {"its_metals_(and_how_many_O_each_has)": "Ga at 1.86 Å (5 O), Ga at 1.94 Å (5 O), In at 2.26 Å (7 O)", "Bader_charge_e": -1.3, "electron's_potential_energy_over_the_mean_at_O_eV": -0.07, "atoms_within_3.5_Å_of_it_xyz": "O 0.00 0.00 0.00; Ga 0.75 1.47 -0.84; Ga 0.95 -1.63 0.47; In -0.71 0.86 1.97; O 0.16 -1.49 2.19; In -1.44 -1.73 -1.69; O -0.73 2.68 0.52; O 0.74 -2.35 -1.39; O 2.11 0.47 -1.86; O 2.69 -1.04 0.58; O -2.73 0.41 1.16; O 1.04 1.84 2.41; O -0.13 2.29 -2.26; O -1.81 -2.76 0.18; O -0.57 -0.64 -3.22; O 2.03 2.80 -0.31"}, "cell's_gap_eV": {"r²SCAN": 1.38, "HSE06": 2.38, "DD-PBE0": 3.15, "HISS": 3.3, "HSE06, relaxed": 2.45}, "calculated_static_permittivity_in_the_correction": 14.8, "charges": [{"charge": "+1", "starting_structures": "26", "it_is": "a chloride ion", "its_anions": [{"atom": "Cl", "its_metals_(and_how_many_O_each_has)": "Ga at 2.31 Å (3 O), Ga at 2.63 Å (4 O), In at 2.66 Å (5 O), In at 2.79 Å (5 O)", "Bader_charge_e": -0.63}], "from_the_chosen_site_Å": 0.35, "film's_change": {"furthest_move": "O by 1.07 Å", "move_over_0.5_Å": "8 O, 3 In and 1 Ga", "bonds_broken": "4 In–O", "bonds_made": "4 In–O and 3 Ga–O"}, "atoms_within_3.5_Å_xyz": "Cl 0.00 0.00 0.00; Ga 1.28 1.56 -1.13; Ga 1.46 -2.10 0.60; In -0.61 1.27 2.26; In -1.14 -1.91 -1.70; O -0.56 2.83 0.65; O 1.04 -2.51 -1.27; O -2.62 0.73 1.27; O 2.84 -0.87 0.65; O 0.53 -2.10 2.18; O 2.48 0.34 -1.89; O 0.08 2.23 -2.30; O -0.21 -0.71 -3.15; O -1.64 -2.84 0.22; O 1.34 1.87 2.40", "its_own_atoms'_wavenumbers_cm⁻¹": [256, 247, 168], "formation_energy_eV": {"r²SCAN": 1.27, "HSE06": 1.63, "DD-PBE0": 1.97, "HISS": 2.23, "HSE06, relaxed": 1.67}, "of_which_the_images'_correction_in_r²SCAN_eV": 0.03, "to_add_for_a_free_energy_eV": {"against": "1 bar of Cl₂ and 0.2 bar of O₂"}}, {"charge": "−1", "starting_structures": "47, of which 36 shared their charge with a band, or had no bond to hold it", "it_is": "a chloride ion, with two electrons trapped near it", "its_anions": [{"atom": "Cl", "its_metals_(and_how_many_O_each_has)": "Ga at 2.52 Å (4 O), In at 2.75 Å (5 O), In at 2.77 Å (5 O)", "Bader_charge_e": -0.68}], "trapped_electrons": {"of_the_highest_filled_level": "In with 4 O has 17% (and gains 0.69 e), Ga with 3 O has 16% (and gains 0.54 e)", "closest_of_those_metals": "In–Ga at 2.46 Å, against 3.31 in the perfect film"}, "from_the_chosen_site_Å": 0.27, "film's_change": {"furthest_move": "Ga by 2.25 Å", "move_over_0.5_Å": "5 Ga, 24 O and 8 In", "bonds_broken": "13 In–O and 2 Ga–O", "bonds_made": "13 In–O and 4 Ga–O"}, "atoms_within_3.5_Å_xyz": "Cl 0.00 0.00 0.00; Ga 1.21 -2.11 0.67; In -0.76 1.11 2.40; In -1.54 -1.84 -1.39; O 0.43 -2.74 -1.03; O 0.38 -1.84 2.31; Ga 1.52 2.11 -1.51; O -0.18 2.11 -2.19; O -0.91 2.80 0.95; O -2.73 0.48 1.69; O 2.88 -1.54 0.30; O 1.10 1.89 2.53; O -0.79 -1.04 -3.23; O -1.97 -2.82 0.53", "its_own_atoms'_wavenumbers_cm⁻¹": [224, 181, 131], "trapped_electrons'_Kohn–Sham_level_from_the_conduction_edge_eV": {"r²SCAN": -0.96, "HSE06": -1.68, "DD-PBE0": -2.43, "HISS": -2.39, "HSE06, relaxed": -1.74}, "formation_energy_eV": {"r²SCAN": 4.33, "HSE06": 3.87, "DD-PBE0": 3.5, "HISS": 3.22, "HSE06, relaxed": 3.83}, "of_which_the_images'_correction_in_r²SCAN_eV": 0.16, "to_add_for_a_free_energy_eV": {"against": "1 bar of Cl₂ and 0.2 bar of O₂"}}], "between_the_charges'_forms_in_r²SCAN_Å": {"+1 and −1": 0.5}, "levels_from_the_conduction_edge_eV": {"(+1/−1)": {"r²SCAN": 1.53, "HSE06": 1.12, "DD-PBE0": 0.77, "HISS": 0.49, "HSE06, relaxed": 1.08}}, "stablest_of_these_charges_at_the_conduction_edge,_before_any_hop": {"r²SCAN": "+1", "HSE06": "+1", "DD-PBE0": "+1", "HISS": "+1", "HSE06, relaxed": "+1"}, "those_methods_agree_on_it": true, "formation_energy_of_this_site's_bare_vacancy,_before_any_settling_elsewhere,_by_charge_eV": {"+2": {"r²SCAN": 2.63, "HSE06": 2.63, "DD-PBE0": 3.32, "HISS": 3.53, "HSE06, relaxed": 2.73}, "0": {"r²SCAN": 4.41, "HSE06": 4.25, "DD-PBE0": 4.3, "HISS": 4.77, "HSE06, relaxed": 4.24}}, "energy_of_filling_it_from_½Cl₂,_with_electrons_at_the_conduction_edge_eV": {"from charge 0 to +1": {"r²SCAN": -3.14, "HSE06": -2.62, "DD-PBE0": -2.33, "HISS": -2.53, "HSE06, relaxed": -2.58}, "from charge +2 to +1": {"r²SCAN": -1.35, "HSE06": -1.01, "DD-PBE0": -1.35, "HISS": -1.3, "HSE06, relaxed": -1.06}}, "if_it_parts_into_that_vacancy_and_a_distant_ion": {"added_ions_compared_in_this_cell": 1, "formation_energy_of_the_lowest_at_−1_eV": {"r²SCAN": -0.34, "HSE06": -0.2, "DD-PBE0": -0.57, "HISS": -0.76, "HSE06, relaxed": -0.24}, "its_sum_with_the_neutral_vacancy's_eV": {"r²SCAN": 4.07, "HSE06": 4.05, "DD-PBE0": 3.73, "HISS": 4.01, "HSE06, relaxed": 4.0}, "that_sum_over_the_searched_form_at_−1_eV": {"r²SCAN": -0.25, "HSE06": 0.18, "DD-PBE0": 0.23, "HISS": 0.79, "HSE06, relaxed": 0.17}, "level_(+1/−1)_with_that_sum,_from_the_conduction_edge_eV": {"r²SCAN": 1.4, "HSE06": 1.21, "DD-PBE0": 0.88, "HISS": 0.89, "HSE06, relaxed": 1.17}, "note": "The bare vacancy is shallow in r²SCAN, so the band may take its electrons."}, "notes": ["At charge +1, this is the form into which it settled while its hops were searched, 0.05 eV under the first search's lowest in r²SCAN. ", "At charge +1, the film doesn't go back once the defect is undone, but in r²SCAN stays 0.22 eV over where it began.", "At charge −1, the film doesn't go back once the defect is undone, but in r²SCAN stays 0.56 eV over where it began.", "In r²SCAN, HSE06, DD-PBE0, HISS and relaxed HSE06 it's a shallow donor here, unless the ion can leave its site behind, and this form at −1 is at most metastable."], "note_on_the_runs": "A run of rough relaxations has up to four, with the time of all and the steps of the longest.", "run_times": ["rough r²SCAN relaxations of a search, in our DFT code, 43 runs (180 atoms): 112 to 4,158 s each on 4 vCPUs (AMD EPYC, Intel Xeon).", "relaxations with a learned potential, and not DFT (180 atoms): 8 s on one shared H100.", "r²SCAN relaxation and single point, in our DFT code, 5 runs (180 atoms): 179 to 651 s each on 8 vCPUs (AMD EPYC, Intel Xeon).", "single points in HSE06, DD-PBE0, HISS, with the search for lower states, in our DFT code, 3 runs (180 atoms): 52 to 58 s each on one H100.", "HSE06 relaxation and single point, in our DFT code, 3 runs (180 atoms): 23 to 30 s each on one H100.", "r²SCAN force constants by finite differences, in our DFT code, 4 runs (180 atoms): 248 to 596 s each on 8 vCPUs (AMD EPYC).", "the molecule Cl₂ in each method, with its modes, in our DFT code (2 atoms): 129 s on 8 vCPUs (AMD EPYC).", "the molecule O₂ in each method, in our DFT code (2 atoms): 82 s on one H200.", "rough r²SCAN relaxations of a search, in our DFT code (180 atoms): 7 s on one H200.", "r²SCAN relaxation and single point, in our DFT code (180 atoms): 15 s on one H200.", "single points in HSE06, DD-PBE0, HISS, with the search for lower states, in our DFT code (180 atoms): 40 s on one H200.", "HSE06 relaxation and single point, in our DFT code (180 atoms): 25 s on one H200.", "single points in r²SCAN, HSE06, DD-PBE0, HISS, with the search for lower states, in our DFT code (180 atoms): 129 s on one H200.", "single points in HSE06, with the search for lower states, in our DFT code (180 atoms): 40 s on one H200."]}